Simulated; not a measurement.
{"conductor": "TaN (WC type)", "boundary": "(30-32) twin boundary", "disorientation_deg": 61, "series": ["The resistance of grain boundaries in TaN (WC type): twins by 180° on planes through [1-210]", "The resistance of grain boundaries in TaN (WC type): twins by 180° about the boundary's normal", "The resistance of the (30-32) twin boundary in WC type conductors"], "method": "Landauer transmission at zero bias between two semi-infinite perfect crystals, from plane-wave PAW DFT in our DFT code, in r²SCAN, PBEsol and LDA, all on one structure. The junction's potential comes from a slab of 186 atoms, with about 25 Å or more of each crystal, k-points that span 57 Å or more, Fermi–Dirac occupations at 300 K and no search for lower electronic states. Each crystal's potential comes from a bulk run of its own. The plane waves fade out smoothly around 510 eV in r²SCAN, 480 eV in PBEsol and 510 eV in LDA. The conductance per area, G, is averaged over the electrons' energies at 300 K, with the atoms at rest, and is summed over 646 inequivalent k-points in r²SCAN, which the program refined. With G₁ and G₂ the perfect crystals' ballistic conductances, the specific resistance is 1/G − (1/G₁ + 1/G₂)/2, a formula that takes the arriving electrons' directions to be randomised. G is both spins' sum, as if they mixed freely in the crystals. 1 fΩ m² is 10⁻¹⁵ Ω m². In r²SCAN, PBEsol and LDA we left out the program's second self-consistent run, at 300 K and on refined k-points.", "structure_found_by": "The clean boundary is flat, ordered and at 0 K. 7,233 trials on interatomic potentials, ranked by the learned potential PET-MAD, proposed its forms, at the crystal's own composition. r²SCAN relaxed the best in a periodic bicrystal, whose boundaries are about 13 Å apart, and this is the lowest that ended soundly, or the simplest that ties with it. It was then set between two perfect crystals at r²SCAN's lattice, which were held at the offset of that bicrystal's grains, and r²SCAN relaxed the 19 Å between them again, in a slab with about 7 Å or more of each.", "tests": "On 15 ordered grain boundaries in 11 conductors, 25 Å of each crystal in the slab changed the resistance by at most 0.5%. Relaxing a region about 10 Å thicker around each of those boundaries changed its resistance by at most 2%. As a second code, SIESTA with TBtrans repeated 200 of our smaller ordered boundaries in PBEsol, on the same structures and by the same formula. Of those, 95 had a guest, and 183 were drawn at random. It gave no result on 2 more. Our DFT code's whole resistance differed from SIESTA's by a median 1.3%, and by at most 20%.", "lab_check": "We found no usable measurement of the resistance of a boundary or fault in such a compound. On elemental metals' clean boundaries this method missed its lab check, as in earlier studies, since real polycrystals resisted up to several times as much.", "doubts": ["Some of these results are doubtful; see the notes after them."], "results": {"r²SCAN": {"specific_resistance_fOhm_m2": 120, "conductance_per_fOhm_m2": 0.006624, "perfect_crystal's_ballistic_conductance_per_fOhm_m2": 0.0324, "percent_of_channels_reflected": 79.6, "specific_resistance_by_spin_fOhm_m2": {"up": 387, "down": 168}, "program's_estimate_of_the_k_sum's_error_in_the_conductance_percent": 1.0}, "PBEsol": {"specific_resistance_fOhm_m2": 93.9, "conductance_per_fOhm_m2": 0.008519, "perfect_crystal's_ballistic_conductance_per_fOhm_m2": 0.0425, "percent_of_channels_reflected": 80.0, "specific_resistance_by_spin_fOhm_m2": {"up": 190, "down": 190}, "program's_estimate_of_the_k_sum's_error_in_the_conductance_percent": 0.9}, "LDA": {"specific_resistance_fOhm_m2": 87.7, "conductance_per_fOhm_m2": 0.009052, "perfect_crystal's_ballistic_conductance_per_fOhm_m2": 0.0438, "percent_of_channels_reflected": 79.4, "specific_resistance_by_spin_fOhm_m2": {"up": 177, "down": 177}, "program's_estimate_of_the_k_sum's_error_in_the_conductance_percent": 0.9}}, "range_across_methods_as_percent_of_their_mean": 32.3, "resistivity_that_one_such_boundary_across_a_line_every_10_nm_would_add_uOhm_cm": {"r²SCAN": 1200, "PBEsol": 939, "LDA": 877}, "copper_calculated_likewise": {"boundary": "Σ5 (210)[001] symmetric tilt boundary", "specific_resistance_fOhm_m2": {"r²SCAN": 0.142, "PBEsol": 0.14, "LAK": 0.146}, "this_boundary's_over_that": {"r²SCAN": 850, "PBEsol": 670}}, "the_boundary": {"about": "In r²SCAN, for the clean boundary in the periodic bicrystal. A bond joins unlike atoms within 2.78 Å. An atom is disturbed if its neighbours lie, as a root mean square, over a tenth of the shortest bond from their places in either grain.", "lattice_constants_A": [2.937, 2.937, 2.885], "energy_J_m2": 2.511, "excess_volume_A3_per_A2": 0.47, "repeat's_area_A2": 29.5, "the_boundary's_plane_is": "no mirror or glide plane", "disturbed_atoms_per_nm2": 54.3, "net_bonds_missing_per_nm2": 23.7, "shortest_distances_A": {"bicrystal": {"N–N": 2.7, "N–Ta": 1.99, "Ta–Ta": 2.84}, "bulk": {"N–N": 2.88, "N–Ta": 2.23, "Ta–Ta": 2.88}}}, "its_electrons": {"method": "r²SCAN", "percent_reflected_at_0.15_eV_below_the_Fermi_level_at_it_and_0.15_eV_above": [75, 79, 85], "least_and_most_Bader_charge_e": {"between_the_crystals": {"N": [-1.72, -1.63], "Ta": [1.22, 1.91]}, "in_the_lower_crystal": {"N": -1.66, "Ta": 1.66}}, "least_and_most_moment_muB": {"N": [0.0, 0.02], "Ta": [0.0, 0.32]}}, "structure": {"repeat_in_the_plane_A": [[2.9365, 0.0, 0.0], [0.0, 10.0382, 0.0]], "lower_crystal": {"fills_the_heights_below_A": 3.808, "vectors_A": [[-2.9365, 0.0, 0.0], [0.0, -10.0382, 0.0], [1.4683, 3.7756, 0.7308]], "atoms_A": [["Ta", 0.0, 6.942, 4.173], ["N", 0.0, 6.557, 6.366]]}, "atoms_between_A": [["N", 1.468, 5.272, 4.178], ["Ta", 0.0, 6.942, 4.179], ["N", 0.0, 9.039, 4.905], ["Ta", 1.468, 0.676, 4.901], ["N", 1.468, 2.79, 5.627], ["Ta", 0.0, 4.464, 5.643], ["N", 0.0, 6.559, 6.388], ["Ta", 1.468, 8.222, 6.375], ["N", 1.468, 0.291, 7.079], ["Ta", 0.0, 1.97, 7.08], ["N", 0.0, 4.087, 7.819], ["Ta", 1.468, 5.757, 7.872], ["Ta", 0.0, 9.516, 8.55], ["N", 1.468, 7.831, 8.631], ["N", 0.0, 1.593, 9.23], ["Ta", 1.468, 3.272, 9.272], ["N", 1.468, 5.34, 10.043], ["Ta", 0.0, 7.04, 10.134], ["N", 0.0, 9.284, 10.657], ["Ta", 1.468, 0.785, 10.66], ["N", 1.468, 2.845, 11.334], ["Ta", 0.0, 4.377, 11.59], ["N", 0.0, 6.369, 12.07], ["Ta", 0.0, 9.344, 12.726], ["Ta", 1.468, 1.974, 13.307], ["Ta", 1.468, 6.863, 13.332], ["N", 0.0, 3.543, 13.563], ["N", 1.468, 10.008, 14.125], ["Ta", 1.468, 4.378, 14.85], ["N", 0.0, 6.077, 14.874], ["Ta", 0.0, 0.567, 15.549], ["N", 1.468, 2.271, 15.597], ["Ta", 1.468, 6.931, 16.327], ["N", 0.0, 8.576, 16.441], ["N", 1.468, 4.788, 17.031], ["Ta", 0.0, 3.088, 17.044], ["N", 0.0, 0.999, 17.785], ["Ta", 1.468, 9.362, 17.804], ["Ta", 0.0, 5.592, 18.505], ["N", 1.468, 7.261, 18.542], ["Ta", 1.468, 1.811, 19.248], ["N", 0.0, 3.486, 19.245], ["N", 1.468, 9.752, 19.995], ["Ta", 0.0, 8.069, 19.999], ["N", 0.0, 5.964, 20.719], ["Ta", 1.468, 4.297, 20.711], ["N", 1.468, 2.196, 21.448], ["Ta", 0.0, 0.523, 21.45], ["N", 0.0, 8.456, 22.188], ["Ta", 1.468, 6.779, 22.183]], "upper_crystal": {"fills_the_heights_above_A": 22.549, "vectors_A": [[2.9365, 0.0, 0.0], [0.0, 10.0382, 0.0], [-1.4683, -3.7756, 0.7308]], "atoms_A": [["Ta", 0.0, 3.096, 17.068], ["N", 0.0, 3.481, 19.26]]}}, "notes_on_the_results": {"doubts": ["Few or none of the search's random starts led straight to this form, so a lower one may well exist.", "In r²SCAN, PBEsol and LDA: a crystal has few channels. ", "In PBEsol and LDA: the program warned of lost moment."]}, "run_times": ["r²SCAN relaxation between two leads, in our DFT code (90 atoms): 39 s on one H100.", "r²SCAN transmission in our DFT code (186 atoms): 427 s on one H100.", "PBEsol transmission in our DFT code (186 atoms): 470 s on one H100.", "LDA transmission in our DFT code (186 atoms): 439 s on one H100."]}